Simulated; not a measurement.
{"material": "Fd-3m YPt₂(110) on P4₂/mnm RuO₂(100)", "family": "joints between two conductors", "design": {"substrate": "RuO2", "film": "YPt2", "fit": 1}, "method": "One abrupt interface between two stoichiometric slabs in vacuum, at 0 K, with the film strained to the substrate. Indices are on the axes of each space group's standard setting. Each crystal was relaxed beforehand in r²SCAN+rVV10 in VASP. The learned potential PET-MAD ranked its faces and endings, and with D3 chose the arrangement, and but for magnetic metals and some other magnets set the film's thinning and inner displacements and each slab's far face, which DFT holds as they are. r²SCAN+rVV10 in our DFT code (PAW, 480 eV, dipole correction) relaxed up to 6 Å on each side of the interface, and the same atoms of each slab alone, for up to three pairs of endings. The values are those of the pair with the highest work of separation less the cost of its two cuts, which is the potential's less what the bare slabs gain in DFT.", "check_against_measurements": {"summary": "The works were compared with published values for 30 pairs. The 6 pairs of solid elements, whose values rest on estimated surface energies, were 0.27 J/m² off (root mean square), but the 24 of a metal on a carbide, nitride or boride, mostly measured as liquid drops and then raised by 28% (the median by which the solid metals' calculated surface energies exceed their liquids' measured surface tensions), were 1.3 J/m² too high on average, and their differences hardly beat predicting none (1.15 against 1.26 J/m²). The work functions of 41 faces, nearly all of elements, were 0.31 eV off, and 0.11 eV too low on average. Works between other compounds, and the distance, are unchecked. About a fifth of the library was added after this comparison: most of its magnets, ordered alloys and semimetals, every crystal of over 24 atoms, and those with Pr, Nd or a noble gas.", "properties": {"work of separation": {"bar": "missed, with an error in a change of 1.18 J/m², against a bar of 0.45 and 1.44 for predicting no change", "least_change_taken_as_resolved": "1.45 J/m²"}, "contact potential": {"bar": "missed, with an error in a change of 0.41 eV, against a bar of 0.30 and 0.82 for predicting no change", "least_change_taken_as_resolved": "0.45 eV"}}}, "warnings": ["Nothing tests how far the two crystals would react in time, or whether this interface could be grown. Other faces, endings or oxygen contents can give very different values."], "caution": "Some of these results are doubtful; see the notes after them.", "substrate": {"formula": "RuO2", "space_group": "P4_2/mnm", "lattice_lengths_A": [4.469, 4.469, 3.11], "face": "(100)", "cells_in_the_ending": 1, "outer_planes_before_relaxing": "O, Ru at 0.9 Å, O at 1.7 Å, O at 2.2 Å", "on_the_relaxed_bare_face": "each element's outermost atom lies at a depth of 0.0 Å for O and 0.9 Å for Ru", "bare_work_function_eV": 5.8}, "film": {"formula": "YPt2", "space_group": "Fd-3m", "lattice_lengths_A": [7.633, 7.633, 7.633], "face": "(110)", "cells_in_the_ending": 1, "outer_planes_before_relaxing": "Y₂Pt₂, Pt₂ at 1.3 Å, Y₂Pt₂ at 2.7 Å", "on_the_relaxed_bare_face": "each element's outermost atom lies at a depth of 0.0 Å for Y and 0.2 Å for Pt", "note": "The lattice lengths are the unstrained crystal's, and the bare levels the strained film's.", "bare_work_function_eV": 3.46}, "fit": "1 cell of YPt₂(110) on 3 of RuO₂(100), with [1-10] along [01-1], in 41.7 Å² and 84 atoms; the film is strained by +1.4% and −0.2% in the plane and −0.2% along its normal", "values": {"work_of_separation_J_per_m2": 3.21, "shortest_distance_across_A": 2.04, "contact_potential_eV": -2.34}, "standard_errors": {}, "definitions": {"work_of_separation_J_per_m2": "The energy to part the interface into two relaxed slabs, with the film still strained.", "shortest_distance_across_A": "The shortest distance between an atom of the substrate and one of the film.", "contact_potential_eV": "The film's work function less the substrate's, on the bare faces that join."}, "search": ["the learned potential PET-MAD, with D3's dispersion, relaxed 32 placings of 3 pairs of endings, and has a work of separation of 3.16 J/m² for this one", "RuO₂ ends, before relaxing and in one cell of its face, in O, Ru at 0.9 Å, O at 1.7 Å, O at 2.2 Å", "YPt₂ ends, before relaxing and in one cell of its face, in Y₂Pt₂, Pt₂ at 1.3 Å, Y₂Pt₂ at 2.7 Å"], "other_endings": ["in the same DFT with YPt₂ ending in Pt, Y₂Pt₂ at 1.3 Å, Pt₂ at 2.7 Å (the cut goes through a plane of Pt₂, and leaves it partly filled, with Pt), which ranks 0.51 J/m² behind: contact potential −1.69 eV and work of separation 2.64 J/m², with a bare work function of 4.11 eV for YPt₂ and Y–O nearest across (its joined cell's furthest atom, of Pt, moved 0.46 Å)", "in the same DFT with YPt₂ ending in Pt₂, Y₂Pt₂ at 1.3 Å, Pt₂ at 2.7 Å, which ranks 0.58 J/m² behind: contact potential −1.40 eV and work of separation 2.64 J/m², with a bare work function of 4.40 eV for YPt₂ and Y–O nearest across (its joined cell's furthest atom, of Y, moved 1.39 Å; less sure, for a rearranged joined cell)"], "bonding": "shortest distance across 2.04 Å (Y–O, the film's atom first); contacts within 1.17 times their covalent radii and 0.7 Å of both atoms' shortest: Y–O 12.0 per nm² at 2.04–2.25 Å, Pt–Ru 4.8 per nm² at 2.71–3.15 Å", "structure": {"cell_A": [[3.11, 4.469, 0.0], [-6.22, 4.469, 0.0], [0.0, 0.0, 40.32]], "symbols": "O Ru O O Ru O O Ru O O Ru O O Ru O O Ru O O Ru O O Ru O O Ru O O Ru O O Ru O O Ru O O Ru O O Ru O O Ru O O Ru O O Ru O O Ru O Pt Pt Y Y Pt Pt Pt Pt Y Y Pt Pt Pt Pt Y Y Pt Pt Pt Pt Y Y Pt Pt Pt Pt Y Y Pt Pt", "substrate_atoms": 54, "positions_from_the_learned_potential_A": [[-3.11, 6.06, 6.88], [-1.56, 6.63, 7.81], [-3.11, 7.6, 8.65], [-1.55, 5.34, 9.18], [-3.11, 4.47, 10.05], [-4.66, 3.6, 10.92], [-3.11, 5.84, 11.43], [-1.56, 6.7, 12.29], [-3.11, 7.57, 13.16], [-1.56, 5.34, 13.66], [-3.11, 4.47, 14.52], [-4.66, 3.6, 15.38], [-3.11, 5.84, 15.89], [-1.57, 6.7, 16.76], [-3.1, 7.62, 17.59], [-1.6, 5.39, 18.19], [-3.15, 4.37, 19.05], [0.24, 1.14, 20.51], [-0.0, 1.59, 6.88], [-4.67, 6.63, 7.81], [0.0, 3.13, 8.65], [-4.67, 5.34, 9.18], [0.0, 0.01, 10.05], [1.56, 3.6, 10.92], [0.0, 1.37, 11.43], [1.56, 2.23, 12.29], [-0.0, 3.1, 13.16], [-4.67, 5.34, 13.66], [0.0, 0.01, 14.53], [1.56, 3.61, 15.38], [-0.0, 1.38, 15.91], [-4.64, 6.73, 16.76], [0.03, 3.14, 17.61], [-4.59, 5.36, 18.17], [-6.12, 4.51, 18.89], [1.52, 3.7, 20.04], [-0.0, 6.06, 6.88], [-1.56, 2.16, 7.81], [-3.11, 3.13, 8.65], [1.56, 5.34, 9.18], [0.0, 4.47, 10.05], [-1.55, 3.6, 10.92], [0.0, 5.84, 11.43], [-1.56, 2.23, 12.29], [-3.11, 3.1, 13.16], [1.56, 5.34, 13.66], [-0.0, 4.48, 14.53], [-1.56, 3.62, 15.39], [0.01, 5.83, 15.92], [-1.55, 2.26, 16.78], [-3.15, 3.09, 17.67], [1.55, 5.42, 18.19], [-0.01, 4.5, 18.9], [-1.53, 3.51, 19.75], [0.84, 5.44, 33.44], [-4.41, 5.87, 33.44], [-3.23, 8.37, 32.52], [-0.34, 2.93, 32.52], [-1.78, 5.64, 32.18], [-3.35, 3.42, 32.13], [-4.1, 5.66, 30.87], [0.53, 5.65, 30.87], [-1.77, 3.98, 29.58], [-1.8, 7.33, 29.59], [-0.23, 1.18, 29.58], [1.32, 3.42, 29.55], [0.55, 5.66, 28.25], [-4.11, 5.65, 28.25], [-3.34, 8.46, 26.9], [-0.23, 2.85, 26.9], [-1.78, 5.65, 26.9], [-3.34, 3.42, 26.89], [-4.16, 5.72, 25.63], [0.58, 5.6, 25.6], [-1.73, 3.96, 24.16], [-1.75, 7.28, 24.26], [-0.22, 1.17, 24.25], [1.32, 3.41, 24.17], [0.53, 5.78, 22.91], [-4.05, 5.55, 23.0], [-3.22, 8.32, 21.59], [-0.21, 2.96, 21.32], [-1.8, 5.63, 21.67], [-3.42, 3.42, 21.52]], "relaxed_positions_A": [[-3.11, 6.06, 6.88], [-1.56, 6.63, 7.81], [-3.11, 7.6, 8.65], [-1.55, 5.34, 9.18], [-3.11, 4.47, 10.05], [-4.66, 3.6, 10.92], [-3.11, 5.84, 11.43], [-1.56, 6.7, 12.29], [-3.11, 7.57, 13.16], [-1.56, 5.34, 13.66], [-3.11, 4.46, 14.52], [-4.66, 3.59, 15.39], [-3.12, 5.84, 15.88], [-1.58, 6.7, 16.77], [-3.11, 7.63, 17.56], [-1.61, 5.39, 18.17], [-3.17, 4.37, 19.03], [0.24, 1.08, 20.52], [-0.0, 1.59, 6.88], [-4.67, 6.63, 7.81], [0.0, 3.13, 8.65], [-4.67, 5.34, 9.18], [0.0, 0.01, 10.05], [1.56, 3.6, 10.92], [0.0, 1.37, 11.43], [1.56, 2.23, 12.29], [0.0, 3.1, 13.16], [-4.67, 5.34, 13.66], [0.0, 0.0, 14.52], [1.55, 3.61, 15.38], [-0.01, 1.37, 15.91], [-4.66, 6.75, 16.74], [0.01, 3.13, 17.62], [-4.61, 5.38, 18.16], [-6.12, 4.53, 18.86], [1.51, 3.66, 20.04], [-0.0, 6.06, 6.88], [-1.56, 2.16, 7.81], [-3.11, 3.13, 8.65], [1.56, 5.34, 9.18], [0.0, 4.47, 10.05], [-1.55, 3.6, 10.92], [0.0, 5.84, 11.43], [-1.56, 2.23, 12.29], [-3.11, 3.1, 13.16], [1.56, 5.34, 13.66], [-0.0, 4.47, 14.52], [-1.56, 3.61, 15.4], [0.0, 5.83, 15.91], [-1.56, 2.25, 16.78], [-3.13, 3.09, 17.64], [1.54, 5.4, 18.2], [-0.03, 4.5, 18.95], [-1.56, 3.46, 19.75], [0.9, 5.4, 33.38], [-4.35, 5.83, 33.38], [-3.17, 8.33, 32.47], [-0.28, 2.9, 32.46], [-1.72, 5.6, 32.13], [-3.29, 3.38, 32.08], [-4.03, 5.62, 30.81], [0.59, 5.61, 30.81], [-1.7, 3.94, 29.53], [-1.74, 7.29, 29.53], [-0.16, 1.14, 29.52], [1.38, 3.38, 29.5], [0.61, 5.62, 28.19], [-4.05, 5.61, 28.19], [-3.27, 8.42, 26.84], [-0.17, 2.81, 26.84], [-1.72, 5.61, 26.84], [-3.28, 3.38, 26.84], [-4.1, 5.68, 25.56], [0.66, 5.57, 25.54], [-1.68, 3.91, 24.16], [-1.72, 7.25, 24.22], [-0.16, 1.07, 24.19], [1.31, 3.36, 24.13], [0.55, 5.72, 22.88], [-4.0, 5.54, 22.92], [-3.21, 8.22, 21.56], [-0.21, 2.91, 21.3], [-1.75, 5.56, 21.57], [-3.4, 3.37, 21.54]], "largest_force_eV_per_A": 0.031}, "notes_on_the_results": {"warnings": ["The joined cell has rearranged, moving an atom of O in RuO₂ by 2.4 Å, and another search could end elsewhere.", "The crystals have begun to react or mix, and the values include that. These atoms have lost at least half of their shortest bonds to their own crystal, and are bonded to the other: 1 O of RuO₂ (from Ru to Y)."]}, "run_times": ["structure search with the learned potential PET-MAD and D3 (84 atoms): 327 s on 16 vCPUs (AMD EPYC).", "r²SCAN+rVV10 relaxation of a slab in our DFT code, 7 runs (30 to 84 atoms): 30 to 168 s each on 16 vCPUs (AMD EPYC).", "r²SCAN+rVV10 single point of a slab in our DFT code, 7 runs (30 to 84 atoms): 31 to 169 s each on 16 vCPUs (AMD EPYC, Intel Xeon)."]}